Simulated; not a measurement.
{"formula": "Ag3Sn", "space_group": "Cmcm", "property": "orbital make-up of the electronic states", "method": {"name": "r²SCAN, with Löwdin's projections of the states", "program": "our DFT code", "known_error": "In our tests on 61 crystals, our DFT code and VASP agreed within 0.05 eV on a centre and 1 point on a share nine times in ten, but another choice of orbitals often changes a share by 10 to 60% of itself, and typically moves a centre by 0.1 eV, or by 0.3 for an early metal's d and 0.7 for a metal's p."}, "notes": ["Our DFT code projects the states on free atoms' orbitals, made orthogonal by Löwdin's method, and our own script averages over energy, so counts and shares are approximate.", "A shell's centre is the mean energy of the middle 80% of its filled states, over all its element's atoms, and its marks are the means around their 10% and 90% points. Its count includes its share of the bonds, so a formally empty shell has one too.", "Energies are from the Fermi level, and states are counted down to −12 eV, or −17 for Sn 5s and Sn 5p. A shell may have gaps between its marks, so its centre is a mean and needn't be a level. Weight in a distant band can pull a mark far out, and the centre too.", "Densities of states are of both spins, and are converged to about 5%, except beside narrow peaks and in dips. Those at the Fermi level are averaged over about 0.1 eV, so beside a steep edge they take in its tail.", "The rest of the states lies in shells that aren't named, such as most elements' outer s, or in no orbital, as between the atoms. Most metals' empty p shells aren't projected on, so their neighbours' counts and shares take in part of that weight.", "These states are calculated without spin–orbit coupling, which would split Sn 5p.", "The remaining notes are on the crystal's structure and ground state.", "r²SCAN puts grey tin, the reference for Sn, about 0.1 eV per atom too far below white tin, the metal (against the real difference in Mehl et al., arXiv:2010.07168). So a metal's formation energy can be about 0.1 eV too high for each Sn atom, as our fit to measured intermetallics also finds, with a wide scatter. That changes its energy above the hull only where elemental Sn is a competing phase."], "values": {"filled_shells": {"Ag 4d": {"electrons_per_atom": 9.8, "centre_eV": -5.07, "lower_mark_eV": -6.2, "upper_mark_eV": -3.9}, "Sn 5s": {"electrons_per_atom": 1.7, "centre_eV": -7.45, "lower_mark_eV": -9.5, "upper_mark_eV": -1.7}, "Sn 5p": {"electrons_per_atom": 3.2, "centre_eV": -3.29, "lower_mark_eV": -6.4, "upper_mark_eV": -0.6}}, "states_at_the_fermi_level_per_eV_per_atom": 0.25, "mean_states_per_eV_per_atom_in_ranges_from_the_fermi_level": {"−1.5 to 0 eV": 0.31, "−0.3 to 0 eV": 0.26, "0 to 0.3 eV": 0.24, "0 to 1.5 eV": 0.24}, "shares_at_the_fermi_level_percent": {"Sn 5p": 53, "Ag 4d": 14, "Sn 5s": 6, "the rest": 27}, "states_at_the_fermi_level_per_eV_per_atom_of_its_element": {"Ag 4d": 0.046, "Sn 5s": 0.059, "Sn 5p": 0.53}}, "structure": {"cell": {"a": 6.009, "b": 41.705, "c": 4.808}, "sites": [["Ag", "4c", 0, 0.0406, 0.25], ["Ag", "4c", 0, 0.1658, 0.25], ["Ag", "4c", 0, 0.2907, 0.25], ["Ag", "4c", 0, 0.4159, 0.25], ["Ag", "8g", 0.2445, 0.9795, 0.25], ["Ag", "8g", 0.2497, 0.2297, 0.25], ["Ag", "8g", 0.2496, 0.3547, 0.25], ["Ag", "8g", 0.2497, 0.1048, 0.25], ["Sn", "4c", 0, 0.5417, 0.25], ["Sn", "4c", 0, 0.6666, 0.25], ["Sn", "4c", 0, 0.7916, 0.25], ["Sn", "4c", 0, 0.9164, 0.25]], "relaxed_in": "r²SCAN", "starting_structure": "a guess, made by putting other elements into another crystal's structure, and relaxing or resizing it with learned potentials"}, "ground_state": {"method": "r²SCAN", "program": "our DFT code", "energy_above_hull_meV_per_atom": 18, "magnetic_order": "none"}, "notes_on_the_results": {"notes": ["Within 1.5 eV of the Fermi level the density of states, per eV and atom and averaged over about 0.1 eV, is highest (0.35) at −1.25 eV. Within 1.5 eV of the Fermi level it is lowest (0.21) at +1.10 eV."]}, "run_times": {"this_property": ["Our DFT code, r²SCAN single point with density of states (32 atoms, 288 k-points, 1,694-point k-mesh for the density of states): 8.3 min on 16 vCPUs (AMD EPYC)."]}}